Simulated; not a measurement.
{"material": "amorphous Al₅₂Ca₃₅Si₁₃ oxide", "nominal_atomic_percent": {"Al": 21.76, "Ca": 14.64, "O": 58.16, "Si": 5.44}, "how_its_cells_were_made": "The learned potential PET-MAD-S 1.6 cooled 6 melts of about 101 atoms (starting temperature 3200 to 3800 K) at 71 to 83 K/ps, with its pressure corrected to DFT's, to 45% of their starting temperature, and then to 300 K in a few ps. VASP, in r²SCAN+rVV10 without spin, then relaxed each glass's atoms and volume at 0 K. Springs kept the hot anions from pairing. So fast a quench leaves more disorder than a real glass has, and the composition may really crystallise or unmix.", "cells": 6, "density": {"method": "The volume that VASP's r²SCAN+rVV10 gave after the learned potential's quench.", "known_error": "It was 4% from the measured density (root mean square) in 45 oxide glasses and dense films.", "g_per_cm3": 2.89}, "thermal_conductivity": {"method": "Calculated by the harmonic theory of Allen and Feldman, in r²SCAN+rVV10 without spin, by our plane-wave PAW DFT code. That relaxed each cell's atoms again at its volume, to 0.003 eV/Å, and found its force constants by perturbation theory, at 500 eV and Γ. They were interpolated to 4×4×4 wavevectors, with the long-ranged forces of the Born charges. A mode's diffusivity sums its couplings to the others by the heat flux, and we gave that sum's delta function a Gaussian's standard deviation of 1.2 to 1.3 meV, which is four spacings of the lower half of the modes. The modes have Bose–Einstein statistics, and the structure is frozen at every temperature. Anharmonicity, the long free paths of sound waves, any electrons' heat and a film's interfaces are left out.", "known_error": "It usually reads low, and it failed its check on films. For about 55 bulk oxide glasses at room temperature, it gave a median 0.8 of the measured value, and 0.65 to 1.1 for eight in ten. About a quarter of those were measured as diffusivities, which we multiplied by our own heat capacities. For 19 oxide and nitride films the median was 0.8 too, but that range was 0.5 to 1.6, and it predicted the changes between one laboratory's films no better than assuming none. In–Zn and In–Ga–Zn oxides read 0.45 to 0.75, and no oxide of Hf or Zr could be checked. Other temperatures are nearly unchecked, and the cold values can be much lower still, as Si₃N₄'s was at 100 K.", "numerical_tests": "In tests on three to fourteen oxide cells each, other k-points, a higher cutoff or HSE06 moved the value at 300 K by under 2%. Twice the atoms moved Al₂O₃'s by 2%, and SiO₂'s by −1 ± 8%. VASP's force constants, with our own sum, agreed within 3% in two cells.", "at_300_k_w_per_m_k": 1.05, "its_standard_error_over_the_cells": 0.02, "by_cell_at_300_k_w_per_m_k": {"1": 1.09, "2": 1.03, "3": 1.04, "4": 1.08, "5": 1.08, "6": 0.959}, "thermal_diffusivity_at_300_k_mm2_per_s": 0.478, "by_temperature_w_per_m_k": {"100 K": 0.514, "150 K": 0.73, "200 K": 0.875, "250 K": 0.975, "300 K": 1.05, "400 K": 1.13, "500 K": 1.18, "600 K": 1.22}}, "minimum_thermal_conductivity": {"method": "Cahill and Pohl's formula, for comparison, with the speeds of sound from Voigt's averages of VASP's r²SCAN+rVV10 elastic constants. For those a learned potential proposed how the ions follow a strain.", "known_error": "For about 75 oxides and nitrides, the value at 300 K was a median 1.0 times the measured one, and 0.7 to 1.6 for eight in ten. Such cells' Young's moduli average about a fifth under the measured ones, so the speeds are probably a tenth low.", "longitudinal_and_transverse_speeds_km_per_s": [6.57, 3.61], "at_300_k_w_per_m_k": 1.2, "at_high_temperature_w_per_m_k": 1.4}, "thermodynamics": {"method": "Our harmonic sums over the same r²SCAN+rVV10 modes of our DFT code, at constant volume.", "known_error": "They weren't checked against measurements. They leave out anharmonicity, expansion, the glass transition and the configurational entropy.", "heat_capacity_j_per_g_k": {"100 K": 0.277, "150 K": 0.439, "200 K": 0.571, "250 K": 0.675, "300 K": 0.756, "400 K": 0.868, "500 K": 0.937, "600 K": 0.981}, "vibrational_entropy_at_300_k_j_per_k_and_mole_of_atoms": 16.3, "zero_point_energy_mev_per_atom": 83.2}, "vibrations": {"method": "Our sums over the same harmonic r²SCAN+rVV10 modes and Allen–Feldman diffusivities of our DFT code, with the cells pooled. A participation ratio is 1 where all atoms share a mode's energy equally.", "known_error": "They weren't checked against measurements. In four cells of various glasses, VASP's wavenumbers agreed within about 5 cm⁻¹ (root mean square). So small a cell describes the lowest band poorly, and overstates a localised mode's participation ratio.", "columns": ["per cent of the modes", "their mean diffusivity in mm²/s", "per cent of the conductivity at 300 K", "their mean participation ratio at Γ", "per cent of the infrared intensity at Γ, by the Born charges of every cell"], "by_wavenumber_per_cm": {"0 to 100": [5.0, 0.917, 14.0, 0.35, 0.9], "100 to 200": [15.6, 0.658, 30.1, 0.38, 4.0], "200 to 300": [16.3, 0.539, 23.9, 0.45, 7.5], "300 to 400": [14.7, 0.42, 15.1, 0.47, 9.6], "400 to 500": [11.7, 0.328, 8.1, 0.42, 11.5], "500 to 600": [7.9, 0.246, 3.5, 0.33, 8.8], "600 to 700": [7.9, 0.23, 2.6, 0.27, 12.3], "700 to 800": [6.8, 0.167, 1.3, 0.18, 13.7], "800 to 900": [6.1, 0.149, 0.8, 0.12, 13.7], "900 to 1000": [5.2, 0.145, 0.5, 0.1, 10.9], "1000 to 1100": [2.5, 0.154, 0.2, 0.07, 6.4], "1100 to 1200": [0.3, 0.048, 0.0, 0.02, 0.7]}}, "dielectric_response": {"method": "Perturbation theory in r²SCAN+rVV10 by our DFT code, on a shifted 2×2×2 mesh, with the ions' part from the harmonic modes at Γ. One soft mode can dominate that part in a cell, so these are medians over every cell.", "known_error": "These weren't themselves checked against measurements. In 356 oxide cells both constants were a median 2% above those of a method in VASP, whose static constant erred by about 25% against measured oxides. That one was 1.6 to 1.8 times too high for five of nine films with much La or Zr, and only 0.4 to 0.6 of the four highest measured constants, those of Nb₂O₅, SrTa₂O₆, LaLuO₃ and a bismuth borate.", "electronic_dielectric_constant": 2.77, "static_dielectric_constant": 9.03, "mean_born_charges_e": {"Al": 2.59, "Ca": 2.33, "O": -1.84, "Si": 3.02}}, "run_times": ["r²SCAN+rVV10 relaxation, perturbation theory with a field and Allen–Feldman sums in our DFT code, 6 runs (100 to 103 atoms): 342 to 521 s each on 16 vCPUs (AMD EPYC)."]}